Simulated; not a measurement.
{"formula": "Fr3Mn2Br8", "space_group": "R-3m", "property": "magnetocrystalline anisotropy and orbital moments", "method": {"name": "r²SCAN with spin–orbit coupling, by second variation with a local stand-in for r²SCAN's exchange–correlation kernel in the spins' response", "program": "dft", "known_error": "On 20 ferromagnetic metals in our tests, given their measured structures and orders, it had the measured easy direction for 15 and the anisotropy constant within a factor of two for 10, but another order can reverse its sign."}, "notes": ["These values belong to the calculated collinear order, which may well not be the real one, and another order would have others.", "The finest k-mesh has 864 points, with 265 empty bands and a smearing of 0.1 eV.", "An element's sites are numbered as they come in the structure.", "The remaining notes are on the crystal's structure and ground state.", "Nearly all the compounds of Fr from which the hull is built are copies of like elements' compounds, so a missing competing phase is likelier than usual.", "r²SCAN+U+rVV10 can choose the wrong magnetic order, or give one to a crystal that really has none."], "caution": "The crystal's structure or ground state is in some doubt; see the notes after the results.", "structure": {"cell": {"a": 7.51, "c": 30.546}, "sites": [["Fr", "3a", 0, 0, 0], ["Fr", "6c", 0, 0, 0.207], ["Mn", "6c", 0, 0, 0.4049], ["Br", "6c", 0, 0, 0.3246], ["Br", "18h", 0.1601, 0.8399, 0.1036]], "relaxed_in": "r²SCAN+U+rVV10 (U = 1.7 eV on Mn)", "starting_structure": "a guess, made by putting other elements into another crystal's structure, with its cell estimated from like compounds, by learned potentials and a fit to DFT's volumes"}, "values": {"anisotropy_constant_MJ_per_m3": null}, "ground_state": {"method": "r²SCAN+U+rVV10", "program": "dft", "energy_above_hull_meV_per_atom": 82, "magnetic_order": "ferromagnetic", "kind_of_order_is_decided_in_this_method": false}, "notes_on_the_results": {"notes": ["None of the figures below is given as a value, since it is an oxide or a halide that comes out as a metal, which is often false and then spoils the anisotropy.", "Spin–orbit coupling is added to the collinear state by second variation. In r²SCAN the spin moments within atomic spheres are Mn 4.11 μB. This calculation leaves out the U, so its moments and gap differ from the ground state's. The net spin moment gives μ₀M = 0.21 T.", "The easy axis comes out as c. Spins at right angles to it, along a, cost 4.48 meV per magnetic atom more, so K = 2.89 MJ/m³, to within about 0.29 from the k-points and their smearing.", "Orbital moments within atomic spheres, in second variation, with the spins along c and then along a, and positive where parallel to the atom's spin: Mn 0.040 and 0.040; Br1 −0.015 and −0.010; Br2 0.031 and 0.012 μB.", "The remaining notes are on the crystal's structure and ground state.", "The magnetic order is undecided, since the lowest states are too close to rank with confidence.", "The Mn ions lie on a symmetry axis and, by a rough count from the net moment, may have their d level partly filled. Uniform strains that split it led to no clearly lower state, but no run started from a Jahn–Teller distortion that alternates from ion to ion. So r²SCAN+U+rVV10 could have missed a gap that needs such a distortion, or an order of the orbitals or charges.", "The crystal comes out as a metal with its U, which suits insulators: a U favours moments, and an order of charges or orbitals that would open a gap can be missed."]}, "run_times": {"this_property": ["r²SCAN single point with force-theorem magnetic anisotropy, 2 runs (13 atoms, 108 k-points, spin-polarised): 2.0 min and 38 min (864-point k-mesh for the non-self-consistent bands) on 16 vCPUs (Intel Xeon).", "pymatgen, Ewald sums of magnetic dipoles: 1 s on 4 vCPUs (AMD EPYC).", "Together these used 11 vCPU-hours."]}}